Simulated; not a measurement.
{"formula": "LaScZn17", "space_group": "R3m", "property": "optical response and colour of a metal", "method": {"name": "r²SCAN", "program": "dft", "known_error": "In our tests on 21 metals, its reflectance near 633 nm missed the measured one by 4 percentage points in the median, but by 19 to 28 in copper, TiN and AuAl₂, and in an earlier test by 38 in VN."}, "notes": ["The spectrum is that of independent particles, without local fields or spin–orbit coupling. The free electrons' damping isn't calculated, but taken as 0.1 eV. The transitions between bands are smeared by 0.1 eV, and their lifetimes, which would smooth peaks and dips, are left out.", "A reflectance is a flat surface's at normal incidence, and the colour is that of its mirror reflection in daylight. They and ε are means over polarisations. The film is free-standing and has that mean ε, and the sunlight is AM1.5G. The sphere is far smaller than the wavelength, and a value for a range is a mean over photon energy.", "r²SCAN misplaces the f levels of La, so the transitions from or to them are unreliable.", "The lowest plasmon is taken as the first energy at which ε₁ rises through zero with an ε₂ under 2, or under 5 if that zero is sharp. The strongest peak of energy loss can lie far higher. Over 8 eV ε₁ often grazes zero, so the plasmon can be many eV wide, and another zero could have counted. Its energy hasn't been tested against measurement."], "structure": {"cell": {"a": 8.886, "c": 13.003}, "sites": [["La", "3a", 0, 0, 0.0008], ["Sc", "3a", 0, 0, 0.3314], ["Zn", "3a", 0, 0, 0.5601], ["Zn", "3a", 0, 0, 0.7587], ["Zn", "9b", 0.1666, 0.8334, 0.15], ["Zn", "9b", 0.1688, 0.8312, 0.4985], ["Zn", "9b", 0.1742, 0.8258, 0.8448], ["Zn", "18c", 0.0405, 0.3696, 0.3307]], "relaxed_in": "r²SCAN", "starting_structure": "a calculated one from the Alexandria database"}, "values": {"unscreened_plasma_energy_of_free_electrons_eV": 4.14, "least_unscreened_plasma_energy_over_polarisations_eV": 4.06, "polarisation_of_plasmon_and_onset": "none, as they are those of the mean ε", "lowest_plasmon_eV": 12.51, "interband_onset_eV": null, "reflectance_percent": {"450 nm": 68, "550 nm": 65, "633 nm": 61, "650 nm": 61}, "permittivity_at_633_nm": {"ε1": 1.1, "ε2": 34}, "interband_ε2": {"0.5 eV": 91, "0.75 eV": 65, "1 eV": 43, "1.25 eV": 33, "1.5 eV": 34, "2 eV": 34, "3 eV": 18, "5 eV": 5.5}, "colour_CIELAB": {"L*": 84, "a*": -1, "b*": -3, "C*": 3}, "sunlight_absorbed_by_an_opaque_piece_percent": 34, "daylight_through_a_10_nm_film_percent": 12, "width_of_hyperbolic_range_eV": 0.0, "absorption_of_a_small_sphere_in_water_um2_per_um3": {"400 to 700 nm": 9.1, "700 to 1350 nm": 3.9}, "mean_interband_ε2_from_800_to_2500_nm": 50}, "ground_state": {"method": "r²SCAN", "program": "dft", "energy_above_hull_meV_per_atom": 20, "magnetic_order": "none"}, "notes_on_the_results": {"notes": ["The free electrons' plasma energy is 4.14 eV (4.1 across c and 4.3 along c). The mean ε₁ first rises through zero at 1.32 eV, but with an ε₂ of 34 that is too damped to count as a plasmon. The lowest zero that is sharp, or has little loss, is the plasmon at 12.51 eV.", "The mean ε₂ of the transitions between bands is already over 1 at 0.3 eV, the lowest energy that is looked at, so no onset is given. A clear window, in which it stays under 1 just above the plasmon, is looked for only where the plasmon lies under 5 eV.", "At 633 nm, by axis, ε is −0.18 + 35i across c and 3.6 + 31i along c. Depending on the polarisation, it reflects 62% across c and 59% along c, a contrast of 3 points.", "The absorption of a small sphere of it in water has no strong, clear peak between 0.5 and 5 eV, but rises to 59 μm² per μm³ by 5 eV. The sphere's plasmon needs ε₁ near −3.5 and a small ε₂.", "From 1.29 eV to 1.78 eV, ε₁ is negative for one polarisation and positive for another, and that is the widest of several such stretches. But to count as hyperbolic it has to be larger in size than ε₂ in both, and no such range is 0.05 eV wide. Within that stretch it comes nearest at 1.64 eV, where ε is 3.8 + 37i across c and −2.3 + 32i along c."]}, "run_times": {"this_property": ["r²SCAN single point with independent-particle optics (19 atoms, 200 k-points, 221 bands, k·p interpolation between the k-points): 2.5 min on 4 vCPUs (AMD EPYC)."]}}